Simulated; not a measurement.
{"formula": "Fr2RbEuF6", "space_group": "Fm-3m", "property": "refractive index and optical absorption", "method": {"name": "r²SCAN by independent particles, moved to HSE06's gap, without excitons, local fields, phonons or spin–orbit coupling", "program": "dft", "known_error": "We have no test on magnets, and in our tests on 54 other crystals with direct gaps over 1.2 eV, it missed the refractive index measured below the gap by 3% on average."}, "notes": ["Spin–orbit coupling, which is left out, splits a partly filled f shell, and may change the gap and this spectrum markedly.", "The onsets share the error of HSE06's gap. We have no test on trivalent europium, whose empty 4f level may set the gap, and in our tests on three chalcogenides of divalent europium, whose gaps start from 4f levels, HSE06 was 1 to 1.5 eV narrower than the measured gap.", "The remaining notes are on the crystal's structure and ground state.", "Nearly all the compounds of Fr from which the hull is built are copies of like elements' compounds, so a missing competing phase is likelier than usual.", "r²SCAN puts Eu's filled 4f levels too high, which narrows the gap of a compound of divalent Eu or closes it, and its volume can be 5% too small. It also binds trivalent Eu too weakly, by about 0.6 eV for each Eu atom beyond its usual error, in our test against measurement.", "Beside the open 4f shell of trivalent Ce, Eu or Yb, the gap in r²SCAN usually opens at the 4f levels, and was 4 to 8 times too narrow in our tests on five oxides.", "With spin–orbit coupling a gap in r²SCAN is usually too narrow, so it needn't be nearer the real one than the gap without.", "r²SCAN can choose the wrong magnetic order, or give one to a crystal that really has none."], "caution": "Some of these results are doubtful; see the notes after them.", "values": {"refractive_index_at_long_wavelengths": 1.44, "electronic_permittivity": 2.08, "refractive_index_at_589_nm": 1.45, "abbe_number": 120, "onset_of_direct_absorption_at_1_per_μm_eV": 5.3, "onset_above_band_gap_eV": 0.02, "onset_of_direct_absorption_at_10_per_μm_eV": 8.3, "direct_absorption_at_589_nm_per_μm": 0, "efficiency_of_an_ideal_solar_cell_0.5_μm_thick_by_direct_absorption_percent": 0.0}, "structure": {"cell": {"a": 9.804}, "sites": [["Fr", "8c", 0.25, 0.25, 0.25], ["Rb", "4a", 0, 0, 0], ["Eu", "4b", 0.5, 0.5, 0.5], ["F", "24e", 0.2734, 0, 0]], "relaxed_in": "r²SCAN", "starting_structure": "a guess, made by putting other elements into another crystal's structure, with its cell estimated from like compounds, by learned potentials and a fit to DFT's volumes"}, "ground_state": {"method": "r²SCAN", "program": "dft", "energy_above_hull_meV_per_atom": 0, "magnetic_order": "ferromagnetic", "kind_of_order_is_decided_in_this_method": false}, "notes_on_the_results": {"notes": ["Every transition is moved up by 4.30 eV, which makes the least direct gap 5.30 eV, as in HSE06. That is also its band gap, to within 0.02 eV.", "The transition across r²SCAN's least direct gap, at L, is forbidden or nearly so: its Kane energy 2|p|²/m is under 0.01 eV. No transition at that point up to 3.0 eV higher has a mean Kane energy of 1 eV.", "Up to 12 eV, the mean ε₂, smoothed by 0.1 eV, has peaks of 0.13 at 7.5 eV and 0.33 at 8.5 eV.", "The shift exceeds the gap that it corrects, so the strength of the absorption near the edge is uncertain. Where that absorption is strong, the index is uncertain too, even at long wavelengths. In a magnet one shift for all transitions is crude, and those within an ion's own shell, which colour many such crystals, are missing. Its magnetic order, with its orbitals, has less symmetry than the given structure, and so adds to any difference between polarisations. Domains, or warmth, would average that part out. r²SCAN misplaces the f levels of Eu, so the transitions from or to them are unreliable.", "The remaining notes are on the crystal's structure and ground state.", "Its Eu has a moment of about 6 μB, which marks it as trivalent, or nearly so. The real trivalent ion has no moment in its ground state, since its orbital moment, which is left out here, cancels its spin. r²SCAN also puts its one empty majority-spin 4f level at or just above the Fermi level, which closes any real gap or makes it far too narrow.", "The magnetic order is undecided, since the lowest states are too close to rank with confidence.", "A distortion to a lower symmetry strains the crystal by up to 0.5% and shifts atoms by up to 0.08 Å, which is averaged out in the structure that is given."]}, "run_times": {"this_property": ["HSE06 single point with band energies (10 atoms, 3×3×3 k-mesh, bands at 6 k-points, spin-polarised): 50 s on 16 vCPUs (Intel Xeon).", "r²SCAN single point with independent-particle optics, 2 runs (10 atoms, 196 k-points, spin-polarised): 44 s (1 k-point for the optics, 28 empty bands) and 6.3 min (56 empty bands, k·p interpolation between the k-points) on 4 vCPUs (AMD EPYC).", "Together these used 42 vCPU-minutes."]}}